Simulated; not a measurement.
{"material": "amorphous SiO₂/largely crystalline HfO₂ with an oxide layer of 50% Tb and 50% Zr", "family": "dipole layers between amorphous silica and largely crystalline hafnia", "design": {"dopant": "Zr", "codopant": "Tb", "share": 50}, "added_cations_1e14_per_cm2": {"Tb": 3.63, "Zr": 3.63}, "method": "Learned potentials made this structure. NEP89 quenched the two films, and PET-MAD relaxed them, and then, with every mass set to 25 u, melted the middle of the stack at 5000 K, held it at 3200 K for 4.5 ps, cooled it to 1400 K in 9 ps and then to 100 K, and relaxed it. r²SCAN in our DFT code at 500 eV (PAW, Γ point, dipole correction) then relaxed it for up to 12 steps, towards 0.12 eV/Å. Atoms tagged 0 stayed where the potentials put them, and those tagged 2 moved as one body. The undoped stacks' and crystalline oxides' values were calculated beforehand in our DFT code, with the same PAW files. A threshold shift is the vacuum step of a blank, which is the same stack with a layer of HfO₂, less this stack's. The learned potential is poor for open 4f shells, so it melted Y in place of Tb, and only the DFT relaxation tells the two apart. There Tb is trivalent, with its 4f electrons held in the core, so their levels are left out of the gap.", "check_against_measurements": "This method missed its check: for six elements, differences between mean shifts were 0.32 V off, where 0.25 was allowed and predicting no change gives 0.44. That supports a large change's direction, and not its size. The other quantities are unchecked. No measured shift was compared for Tb. No measured shift was compared for Zr.", "limits": "There is no silicon channel, gate metal or fixed charge, and the layer was put at the interface by hand. The potentials have no explicit long-range electrostatics. PET-MAD's energies favour large dipoles more than r²SCAN's do, so it probably exaggerates differences between layers. The slab's free faces can set its gap. The melt's height is fixed by an assumed volume for each oxide, which the added thickness mostly repeats.", "note": "This is one small glass. Its step scatters from glass to glass by 0.6 to 1.2 V, depending on the layer, so only the mean of many is a prediction. A state's shares are as our DFT code divides it among the atoms, and another division would give other shares.", "caution": "Some of these results are doubtful; see the notes after them.", "zero_of_the_shifts": "The blank only adds HfO₂ to HfO₂, which should shift nothing, yet its vacuum step lies 0.26 ± 0.05 V from that of the stack with no layer, for an unknown cause. So the zero of these shifts is unsure by about that much, and those from the blank were mostly more negative than the measured ones.", "threshold_shift_of_all_cells_V": {"mean": -0.348, "standard_error": 0.06, "cells": 125, "mean_from_the_stack_with_no_layer": -0.085}, "r2SCAN": {"vacuum_step_hafnia_less_silica_eV": -1.237, "slab_gap_eV": 4.2, "highest_filled_state_shares": {"O": 0.95, "Si": 0.0, "Hf": 0.05, "Tb": 0.0, "Zr": 0.0}, "lowest_empty_state_shares": {"O": 0.48, "Si": 0.01, "Hf": 0.32, "Tb": 0.11, "Zr": 0.08}, "threshold_shift_V": 0.23, "largest_force_left_eV_per_angstrom": 0.087, "dopants": {"Tb": {"effective_coordination_number": 5.35, "oxygen_bond_angstrom": 2.285, "share_of_its_oxygens_on_Si": 0.62, "share_of_its_oxygens_on_Hf": 0.29}, "Zr": {"effective_coordination_number": 5.04, "oxygen_bond_angstrom": 2.06, "share_of_its_oxygens_on_Si": 0.42, "share_of_its_oxygens_on_Hf": 0.37}}, "Si_O_Si_bridges": 40, "oxygens_on_one_Si": 15, "O_O_bonds": 0}, "structure_from_the_learned_potentials": {"cell_angstrom": [10.5, 10.5, 29.0], "elements": "O Si O Si O O O O O O Si O Si O O O O Si O Si O O O Si O O Si O O O O Si Si Si O O Si O Si O O O O O O O Si Si Si O Si O Si Si O Si O O O O Si O Si Si O O O O O O Si O O Hf O O Hf Hf Hf Hf O Hf O O Hf O Hf Hf Hf Hf O Hf O O O Hf O O Hf Hf O O O O O O O O O O O Hf Hf O O O O O Hf O Hf Hf O Hf Hf O O O Hf O O O O O O O Hf O O O O O O O Tb O Zr O O Tb O O Zr O Zr O O O Tb O Zr O Tb O O O", "tags": "0111001110100100101001000110011000001110001100011101000001111011111110112112122221121222211112211221122221221212112122212112111222211211111212111111111111111111111111", "positions_angstrom": [[3.092, 1.121, 7.653], [0.419, 9.588, 12.984], [5.179, 5.876, 10.106], [6.06, 10.391, 10.503], [2.183, 6.984, 5.862], [3.866, 6.94, 7.902], [1.932, 2.395, 9.444], [1.949, 10.283, 9.677], [4.398, 10.314, 10.666], [9.058, 6.115, 8.571], [2.848, 9.703, 10.932], [5.565, 9.463, 7.495], [1.804, 0.98, 8.618], [0.243, 7.998, 12.678], [3.583, 2.873, 5.839], [0.832, 9.074, 6.5], [9.229, 1.662, 10.354], [8.568, 6.41, 7.061], [1.89, 10.073, 12.307], [7.041, 9.083, 8.056], [3.903, 4.361, 8.136], [8.37, 4.416, 13.263], [1.005, 6.893, 8.174], [4.42, 4.039, 6.622], [9.868, 6.897, 6.171], [6.733, 10.215, 11.925], [7.544, 3.598, 12.157], [9.535, 0.22, 5.492], [8.294, 2.97, 8.122], [1.883, 2.786, 15.282], [2.94, 8.111, 10.91], [8.001, 0.454, 6.025], [0.483, 0.132, 6.227], [3.167, 1.306, 6.048], [6.786, 10.088, 5.287], [8.024, 4.979, 6.438], [4.911, 3.307, 13.359], [7.456, 6.314, 11.587], [2.786, 6.996, 15.525], [7.524, 7.674, 7.303], [7.779, 2.079, 5.846], [0.487, 0.898, 7.674], [6.767, 9.15, 9.634], [0.013, 6.391, 10.731], [7.997, 10.326, 7.554], [5.934, 3.531, 6.828], [3.774, 6.914, 6.258], [7.929, 2.327, 9.603], [1.728, 3.89, 9.971], [5.005, 6.668, 12.671], [7.532, 3.424, 6.77], [5.924, 4.235, 12.261], [3.947, 5.738, 9.009], [5.308, 9.598, 5.898], [4.627, 8.132, 5.546], [0.841, 7.464, 6.65], [4.285, 0.281, 5.48], [7.701, 3.672, 10.555], [4.83, 1.833, 12.801], [10.409, 2.29, 12.82], [9.358, 1.414, 11.97], [4.343, 5.45, 5.794], [0.036, 6.0, 9.172], [5.923, 5.935, 11.559], [0.461, 4.425, 9.117], [5.745, 3.224, 14.777], [1.794, 3.888, 11.565], [2.656, 5.362, 9.927], [7.852, 2.023, 12.577], [1.712, 0.873, 5.415], [4.524, 7.601, 13.935], [2.824, 7.377, 13.867], [3.719, 3.273, 21.706], [6.513, 8.545, 18.367], [2.506, 10.328, 18.134], [8.919, 8.52, 23.661], [1.442, 8.464, 18.179], [10.216, 3.268, 23.289], [2.305, 8.521, 22.188], [4.968, 3.269, 23.29], [6.44, 10.269, 21.899], [6.465, 1.546, 18.457], [7.911, 0.022, 18.077], [8.968, 6.768, 21.703], [9.22, 10.282, 19.58], [8.919, 1.522, 23.661], [10.216, 6.768, 23.289], [10.217, 10.268, 23.29], [7.553, 1.519, 22.185], [0.822, 4.975, 17.523], [10.348, 6.968, 17.589], [3.825, 3.365, 19.589], [7.835, 6.767, 18.233], [8.968, 10.268, 21.703], [3.67, 8.522, 23.664], [6.528, 5.056, 18.325], [9.814, 4.864, 16.129], [3.67, 5.026, 23.665], [2.304, 5.022, 22.189], [3.858, 6.695, 19.599], [5.403, 10.3, 17.993], [0.86, 5.019, 23.711], [3.67, 1.522, 23.663], [8.92, 5.02, 23.662], [1.191, 6.771, 21.9], [10.329, 5.057, 19.387], [8.97, 3.269, 21.702], [6.113, 8.518, 23.709], [10.367, 8.557, 19.626], [6.441, 3.268, 21.9], [2.492, 3.348, 17.953], [4.967, 10.268, 23.29], [1.298, 1.545, 18.367], [7.806, 8.61, 19.991], [6.112, 1.519, 23.712], [5.352, 6.806, 18.078], [1.19, 3.269, 21.902], [1.191, 10.271, 21.901], [7.554, 5.019, 22.185], [10.355, 1.472, 19.809], [2.303, 1.52, 22.189], [9.302, 6.8, 19.59], [7.785, 1.588, 20.051], [7.553, 8.52, 22.186], [3.949, 10.254, 19.573], [5.079, 8.551, 19.813], [5.208, 3.268, 17.813], [3.719, 10.27, 21.705], [4.967, 6.768, 23.289], [6.44, 6.768, 21.898], [3.719, 6.772, 21.705], [7.834, 4.931, 19.991], [7.128, 5.26, 16.303], [0.862, 8.519, 23.713], [2.229, 5.516, 15.944], [2.517, 1.606, 20.009], [9.183, 3.259, 19.506], [5.1, 4.971, 19.769], [2.651, 4.96, 20.163], [0.862, 1.518, 23.713], [2.301, 6.604, 18.324], [6.112, 5.018, 23.711], [5.037, 1.57, 19.833], [2.58, 8.54, 19.985], [1.946, 6.544, 11.914], [7.98, 8.626, 16.415], [1.327, 3.524, 13.518], [7.774, 3.184, 17.959], [2.107, 8.219, 16.272], [3.666, 3.747, 15.994], [10.493, 9.907, 14.562], [9.694, 10.366, 12.184], [9.147, 10.197, 16.072], [4.461, 6.853, 15.431], [8.666, 6.618, 16.211], [10.493, 10.389, 17.675], [0.483, 5.339, 13.356], [10.48, 3.047, 17.873], [8.028, 3.46, 15.502], [3.538, 4.1, 13.655], [9.312, 6.368, 12.642], [7.945, 1.138, 15.401], [6.174, 0.431, 13.743], [6.634, 1.312, 9.754], [5.103, 9.058, 14.016], [8.646, 7.062, 14.303]]}, "structure_after_r2SCAN": {"cell_angstrom": [10.5, 10.5, 29.0], "elements": "O Si O Si O O O O O O Si O Si O O O O Si O Si O O O Si O O Si O O O O Si Si Si O O Si O Si O O O O O O O Si Si Si O Si O Si Si O Si O O O O Si O Si Si O O O O O O Si O O Hf O O Hf Hf Hf Hf O Hf O O Hf O Hf Hf Hf Hf O Hf O O O Hf O O Hf Hf O O O O O O O O O O O Hf Hf O O O O O Hf O Hf Hf O Hf Hf O O O Hf O O O O O O O Hf O O O O O O O Tb O Zr O O Tb O O Zr O Zr O O O Tb O Zr O Tb O O O", "tags": "0111001110100100101001000110011000001110001100011101000001111011111110112112122221121222211112211221122221221212112122212112111222211211111212111111111111111111111111", "positions_angstrom": [[3.092, 1.121, 7.653], [0.477, 9.734, 12.893], [5.195, 5.962, 10.044], [6.111, 10.459, 10.496], [2.183, 6.984, 5.862], [3.866, 6.94, 7.902], [1.935, 2.396, 9.431], [1.969, 10.285, 9.656], [4.453, 10.398, 10.654], [9.058, 6.115, 8.571], [2.912, 9.778, 10.903], [5.565, 9.463, 7.495], [1.804, 0.98, 8.618], [0.309, 8.154, 12.553], [3.583, 2.873, 5.839], [0.832, 9.074, 6.5], [9.28, 1.865, 10.392], [8.568, 6.41, 7.061], [1.963, 10.201, 12.257], [7.041, 9.083, 8.056], [3.903, 4.361, 8.136], [8.39, 4.63, 13.12], [1.005, 6.893, 8.174], [4.42, 4.039, 6.622], [9.868, 6.897, 6.171], [6.792, 10.346, 11.923], [7.545, 3.784, 12.052], [9.535, 0.22, 5.492], [8.294, 2.97, 8.122], [2.029, 3.023, 15.237], [3.02, 8.191, 10.859], [8.001, 0.454, 6.025], [0.483, 0.132, 6.227], [3.167, 1.306, 6.048], [6.786, 10.088, 5.287], [8.024, 4.979, 6.438], [4.884, 3.527, 13.212], [7.504, 6.459, 11.426], [2.79, 7.31, 15.339], [7.524, 7.674, 7.303], [7.779, 2.079, 5.846], [0.487, 0.898, 7.674], [6.785, 9.19, 9.641], [0.056, 6.452, 10.684], [7.997, 10.326, 7.554], [5.934, 3.531, 6.828], [3.774, 6.914, 6.258], [7.945, 2.404, 9.606], [1.716, 3.881, 9.962], [5.105, 6.873, 12.574], [7.532, 3.424, 6.77], [5.945, 4.436, 12.164], [3.947, 5.738, 9.009], [5.308, 9.598, 5.898], [4.627, 8.132, 5.546], [0.841, 7.464, 6.65], [4.285, 0.281, 5.48], [7.656, 3.798, 10.454], [4.803, 2.052, 12.667], [10.317, 2.438, 12.995], [9.357, 1.588, 12.005], [4.343, 5.45, 5.794], [0.04, 6.005, 9.148], [5.971, 6.098, 11.462], [0.475, 4.439, 9.091], [5.722, 3.477, 14.627], [1.684, 3.836, 11.546], [2.688, 5.329, 9.963], [7.823, 2.218, 12.514], [1.712, 0.873, 5.415], [4.598, 7.791, 13.82], [2.9, 7.672, 13.696], [3.824, 3.695, 21.434], [6.608, 8.943, 18.106], [2.605, 10.744, 17.846], [9.025, 8.942, 23.389], [1.526, 8.894, 17.914], [10.322, 3.69, 23.017], [2.41, 8.943, 21.916], [5.074, 3.691, 23.018], [6.545, 10.691, 21.626], [6.563, 1.945, 18.206], [8.013, 0.407, 17.846], [9.074, 7.19, 21.431], [9.343, 10.688, 19.332], [9.024, 1.944, 23.388], [10.322, 7.19, 23.016], [10.323, 10.69, 23.018], [7.659, 1.941, 21.913], [0.867, 5.371, 17.305], [10.408, 7.378, 17.339], [3.913, 3.787, 19.339], [7.908, 7.143, 17.995], [9.074, 10.69, 21.431], [3.776, 8.944, 23.392], [6.606, 5.457, 18.098], [9.824, 5.228, 15.93], [3.775, 5.448, 23.393], [2.409, 5.444, 21.917], [3.946, 7.123, 19.328], [5.499, 10.716, 17.715], [0.966, 5.441, 23.439], [3.775, 1.944, 23.391], [9.025, 5.442, 23.389], [1.297, 7.193, 21.628], [10.403, 5.462, 19.158], [9.075, 3.691, 21.43], [6.218, 8.94, 23.437], [10.475, 8.961, 19.384], [6.547, 3.69, 21.628], [2.558, 3.812, 17.742], [5.073, 10.69, 23.018], [1.404, 1.969, 18.065], [7.917, 9.006, 19.722], [6.218, 1.941, 23.439], [5.438, 7.22, 17.83], [1.296, 3.691, 21.629], [1.296, 10.693, 21.629], [7.66, 5.441, 21.913], [10.472, 1.88, 19.531], [2.409, 1.942, 21.917], [9.392, 7.221, 19.33], [7.893, 1.997, 19.786], [7.659, 8.942, 21.914], [4.045, 10.678, 19.293], [5.172, 8.984, 19.55], [5.287, 3.685, 17.592], [3.824, 10.692, 21.433], [5.073, 7.19, 23.017], [6.545, 7.19, 21.626], [3.825, 7.194, 21.433], [7.922, 5.326, 19.737], [7.151, 5.631, 16.057], [0.967, 8.941, 23.441], [2.147, 5.86, 15.687], [2.621, 2.019, 19.719], [9.275, 3.656, 19.255], [5.186, 5.396, 19.528], [2.739, 5.389, 19.894], [0.967, 1.94, 23.441], [2.4, 7.024, 18.042], [6.218, 5.44, 23.439], [5.145, 1.975, 19.577], [2.677, 8.964, 19.705], [1.999, 6.638, 11.866], [7.955, 8.981, 16.203], [1.295, 3.701, 13.512], [7.854, 3.582, 17.711], [2.185, 8.603, 16.018], [3.776, 4.212, 15.822], [10.539, 10.067, 14.455], [9.763, 10.544, 12.106], [9.168, 10.523, 15.897], [4.446, 6.969, 15.28], [8.696, 6.974, 15.981], [10.582, 10.758, 17.435], [0.474, 5.516, 13.283], [10.546, 3.446, 17.611], [8.083, 3.781, 15.324], [3.535, 4.382, 13.456], [9.336, 6.563, 12.5], [7.94, 1.444, 15.25], [6.144, 0.67, 13.703], [6.685, 1.361, 9.736], [5.175, 9.235, 14.0], [8.625, 7.396, 14.077]]}, "notes_on_the_results": {"known_limit": "Where our DFT code holds a lanthanide's 4f shell in the core, it uses pslibrary's PAW files with an added f projector. That projector was set by agreement with VASP, so a repeat in VASP isn't wholly independent. "}, "run_times": ["melt and quench of 2 cells with the learned potential PET-MAD, 64 runs (166 atoms): 2,493 to 5,575 s each on 4 vCPUs (AMD EPYC, Intel Xeon).", "r²SCAN relaxation in our DFT code, 127 runs (166 atoms): 112 to 939 s each on 16 vCPUs (AMD EPYC, Intel Xeon).", "HSE06 single point in our DFT code, 4 runs (166 atoms): 434 to 899 s each on 16 vCPUs (AMD EPYC, Intel Xeon)."]}